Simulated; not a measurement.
{"formula": "Y12Ni5Bi", "space_group": "Immm", "property": "orbital make-up of the electronic states", "method": {"name": "r²SCAN, with Löwdin's projections of the states", "program": "our DFT code", "known_error": "In our tests on 61 crystals, our DFT code and VASP agreed within 0.05 eV on a centre and 1 point on a share nine times in ten, but another choice of orbitals often changes a share by 10 to 60% of itself, and typically moves a centre by 0.1 eV, or by 0.3 for an early metal's d and 0.7 for a metal's p."}, "notes": ["Our DFT code projects the states on free atoms' orbitals, made orthogonal by Löwdin's method, and our own script averages over energy, so counts and shares are approximate.", "A shell's centre is the mean energy of the middle 80% of its filled states, over all its element's atoms, and its marks are the means around their 10% and 90% points. Its count includes its share of the bonds, so a formally empty shell has one too.", "Energies are from the Fermi level, and states are counted down to −12 eV, or −17 for Y 4d, Bi 6s and Bi 6p. A shell may have gaps between its marks, so its centre is a mean and needn't be a level. Weight in a distant band can pull a mark far out, and the centre too.", "Densities of states are of both spins, and are converged to about 5%, except beside narrow peaks and in dips. Those at the Fermi level are averaged over about 0.1 eV, so beside a steep edge they take in its tail.", "The rest of the states lies in shells that aren't named, such as most elements' outer s, or in no orbital, as between the atoms. Most metals' empty p shells aren't projected on, so their neighbours' counts and shares take in part of that weight.", "The d shell of Y is wide enough to take in part of the neighbours' states, so its weight in the filled states and at the Fermi level can be too high.", "These states are calculated without spin–orbit coupling, which would split Bi 6p."], "caution": "The crystal's structure or ground state is in some doubt; see the notes after the results.", "structure": {"cell": {"a": 9.41, "b": 9.713, "c": 9.944}, "sites": [["Y", "8l", 0, 0.1944, 0.2021], ["Y", "8m", 0.3076, 0, 0.3214], ["Y", "8n", 0.2982, 0.1788, 0], ["Ni", "2a", 0, 0, 0], ["Ni", "4g", 0, 0.3698, 0], ["Ni", "4j", 0.5, 0, 0.1247], ["Bi", "2c", 0.5, 0.5, 0]], "relaxed_in": "r²SCAN", "starting_structure": "a calculated one from the Alexandria database"}, "values": {"filled_shells": {"Y 4d": {"electrons_per_atom": 2.1, "centre_eV": -1.54, "lower_mark_eV": -3.3, "upper_mark_eV": -0.2}, "Ni 3d": {"electrons_per_atom": 8.9, "centre_eV": -2.05, "lower_mark_eV": -2.7, "upper_mark_eV": -1.3}, "Bi 6s": {"electrons_per_atom": 1.6, "centre_eV": -11.39, "lower_mark_eV": -11.4, "upper_mark_eV": -10.5}, "Bi 6p": {"electrons_per_atom": 3.9, "centre_eV": -3.03, "lower_mark_eV": -4.0, "upper_mark_eV": -1.3}}, "states_at_the_fermi_level_per_eV_per_atom": 0.84, "mean_states_per_eV_per_atom_in_ranges_from_the_fermi_level": {"−1.5 to 0 eV": 0.82, "−0.3 to 0 eV": 0.95, "0 to 0.3 eV": 0.69, "0 to 1.5 eV": 1.07}, "shares_at_the_fermi_level_percent": {"Y 4d": 68, "Ni 3d": 12, "Bi 6p": 2, "the rest": 18}, "states_at_the_fermi_level_per_eV_per_atom_of_its_element": {"Y 4d": 0.86, "Ni 3d": 0.37, "Bi 6s": 0.036, "Bi 6p": 0.24}}, "ground_state": {"method": "r²SCAN", "program": "our DFT code", "energy_above_hull_meV_per_atom": 1, "magnetic_order": "ferromagnetic", "kind_of_order_is_decided_in_this_method": false}, "notes_on_the_results": {"notes": ["Within 1.5 eV of the Fermi level the density of states, per eV and atom and averaged over about 0.1 eV, is highest (1.54) at +1.10 eV. Within 1.5 eV of the Fermi level it is lowest (0.58) at +0.30 eV.", "The remaining notes are on the crystal's structure and ground state.", "The magnetic order is undecided, since the lowest states are too close to rank with confidence. DFT often gives a metal weak moments that the real one lacks, so this one's may not be real."]}, "run_times": {"this_property": ["Our DFT code, r²SCAN single point with density of states (18 atoms, 6×6×6 k-mesh, 10×10×10 k-mesh for the density of states, spin-polarised): 4.6 min on 16 vCPUs (AMD EPYC)."]}}